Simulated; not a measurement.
{"formula": "AgRuO3", "space_group": "R-3", "property": "surface energy and band edges", "of": {"face": "(0 0 0 1)", "termination": "Ag, with 3 O at 1.14 Å beneath it as cut"}, "method": {"name": "r²SCAN on a slab, with HSE06 for the band edges that are marked so", "program": "dft", "known_error": "Magnets with a gap are untested, and on ten faces of other crystals ionisation energies were on average 0.8 eV too low in r²SCAN and 0.4 eV off in HSE06, and up to 1.7 and 1.1 too low."}, "notes": ["The slab was started in the crystal's magnetic order, and no other was tried at the face.", "The moments are sizes, for each element's outermost atoms, however deep those lie. Each is within a sphere whose radius is about 0.4 of its atom's shortest bond, so a change in that bond at the face changes the value by that alone.", "The cut breaks 25.2 Ag–O (2.61 Å) bonds per nm², for the two new faces together.", "The slab's atoms weren't shaken in DFT, so any distortion that orders the orbitals at the face may have been missed. In our tests with a U on six faces whose ions have a choice of orbitals, shaking lowered two surface energies, by 12 and 23%.", "The slab is bare and stoichiometric. A learned potential (PET-OMat) chose its cut and starting positions, from which r²SCAN relaxed it, with its middle held. A reconstruction may have been missed.", "The remaining notes are on the crystal's structure and ground state.", "r²SCAN can choose the wrong magnetic order, or give one to a crystal that really has none."], "caution": "The crystal's structure or ground state is in some doubt; see the notes after the results.", "values": {"surface_energy_J_per_m2": 0.43, "ionisation_energy_eV": 4.8, "electron_affinity_eV": 4.23, "ionisation_energy_hse06_eV": 5.66, "electron_affinity_hse06_eV": 4.05, "gap_at_face_eV": 0.57, "tensile_surface_stress_averaged_over_directions_N_per_m": -1.2, "outer_atoms_move_out_from_slab_middle_A": {"Ag": -0.36}, "moment_within_spheres_of_topmost_atoms_μB": {"Ru": 1.34}, "their_moment_within_spheres_in_the_crystal_μB": {"Ru": 1.34}}, "structure": {"cell": {"a": 5.244, "c": 15.988}, "sites": [["Ag", "6c", 0, 0, 0.1382], ["Ru", "6c", 0, 0, 0.3377], ["O", "18f", 0.0065, 0.3843, 0.9334]], "relaxed_in": "r²SCAN", "starting_structure": "a calculated one from the Open Quantum Materials Database", "slab": {"atoms": 30, "thickness_A": 16.0, "surface_cell": {"a": 5.24, "b": 5.24, "gamma": 120.0}}}, "ground_state": {"method": "r²SCAN", "program": "dft", "energy_above_hull_meV_per_atom": 0, "magnetic_order": "antiferromagnetic"}, "notes_on_the_results": {"notes": ["The remaining notes are on the crystal's structure and ground state.", "Without a U, the gap in r²SCAN of a compound with moments on an open d shell can be several times too narrow.", "The ground state leaves out spin–orbit coupling, which is strong on Ru, and can change or remove the moments, and with them the order and any gap."]}, "run_times": {"this_property": ["The learned potential PET-OMat, first guess at the structure, which DFT may not use (10 atoms): 7 s on 4 vCPUs (AMD EPYC).", "The learned potential PET-OMat, screening and relaxations of candidate slabs, 3 runs (at most 96 atoms): from 84 s (1 face) to 5.5 min (13 faces) on 16 vCPUs (Intel Xeon), summing to 9.0 min.", "r²SCAN relaxation in a fixed cell, 10 runs (spin-polarised, cell with vacuum): from 16 s (20 atoms, 25 k-points, 6 steps) to 2.9 min (60 atoms, 15 k-points, 9 steps) on 16 vCPUs (AMD EPYC), summing to 17 min.", "r²SCAN single point, 14 runs (spin-polarised, cell with vacuum): from 12 s (20 atoms, 36 k-points) to 2.7 min (60 atoms, 24 k-points) on 16 vCPUs (AMD EPYC), summing to 15 min.", "r²SCAN single point, 4 runs (spin-polarised): from 19 s (20 atoms, 16 k-points, cell with vacuum) to 69 s (10 atoms, 288 k-points) on 4 vCPUs (AMD EPYC), summing to 3.3 min.", "r²SCAN single point with band energies, 5 runs (spin-polarised, cell with vacuum): from 22 s (30 atoms, 36 k-points, bands at 14 k-points) to 3.9 min (60 atoms, 24 k-points, bands at 29 k-points) on 16 vCPUs (AMD EPYC), summing to 13 min.", "r²SCAN single point with band energies, 2 runs (10 atoms, bands at 1 k-point, spin-polarised): 12 s (4×4×4 k-mesh) and 17 s (196 k-points) on 4 vCPUs (AMD EPYC).", "HSE06 single point with band energies (10 atoms, 4×4×4 k-mesh, bands at 4 k-points, spin-polarised): 45 s on 16 vCPUs (AMD EPYC).", "HSE06 single point, 5 runs (spin-polarised, cell with vacuum): from 71 s (20 atoms, 16 k-points) to 4.7 min (40 atoms, 8 k-points) on 16 vCPUs (AMD EPYC), summing to 16 min.", "Together these used 19 vCPU-hours.", "These runs were for 5 cuts of its faces together."]}}